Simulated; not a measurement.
{"formula": "Cr2(SO4)3", "space_group": "R-3", "property": "relaxed structure and ground state", "method": {"name": "BLYP", "program": "dft", "in_general": "The crystal is relaxed with density functional theory in a plane-wave PAW code, using BLYP, a GGA functional, with spin. DFT starts from a learned potential's guess (PET-MAD or PET-OMat) where that lies near the starting structure, and from the starting structure too where the guess goes far. A few collinear magnetic orders are tried wherever a moment survives, and the relaxation keeps the starting symmetry unless such an order lowers it. All this is at 0 K, for perfectly ordered crystals, without zero-point energy, spin–orbit coupling, a Hubbard U or long-range dispersion forces."}, "structure": {"cell": {"a": 8.344, "c": 22.479}, "sites": [["Cr", "6c", 0, 0, 0.145], ["Cr", "6c", 0, 0, 0.3484], ["S", "18f", 0.0019, 0.2903, 0.7496], ["O", "18f", 0.0129, 0.8059, 0.1929], ["O", "18f", 0.0277, 0.2016, 0.0898], ["O", "18f", 0.0797, 0.224, 0.7013], ["O", "18f", 0.078, 0.2245, 0.4011]], "relaxed_in": "BLYP", "starting_structure": "a measured one from the Crystallography Open Database", "before_relaxation": {"space_group": "R-3", "cell": {"a": 8.124, "c": 21.944}, "sites": [["Cr", "6c", 0, 0, 0.1439], ["Cr", "6c", 0, 0, 0.3492], ["S", "18f", 0.0023, 0.2908, 0.7493], ["O", "18f", 0.0073, 0.8036, 0.1927], ["O", "18f", 0.0349, 0.2049, 0.0891], ["O", "18f", 0.0824, 0.2252, 0.7009], ["O", "18f", 0.0849, 0.2271, 0.4008]]}}, "values": {"volume_Å3_per_atom": 13.29, "density_g_per_cm3": 2.88, "formation_energy_eV_per_atom": -1.438, "band_gap_eV": 1.83, "least_direct_gap_eV": 1.85, "magnetic_order": "antiferromagnetic", "net_spin_moment_μB_per_formula_unit": 0.0, "largest_atomic_spin_moment_μB": 2.39}, "measured": ["Measured at an unlisted temperature: a = 8.124 Å and c = 21.944 Å (Zeitschrift für Kristallographie 204, 57, 1993; COD 9011500). The relaxed volume is 8.1% larger. In the measured cell, the relaxed fractional coordinates put every atom within 0.06 Å of its measured place."], "notes_on_the_results": {"notes": ["Relaxed Cr₂(SO₄)₃: space group R-3, 34 atoms in the primitive cell, 13.29 Å³ per atom, 2.88 g/cm³", "Neighbours: Cr1 and Cr2 have 6 O at 1.99 to 2.03 Å [CrO₆ octahedron, angles 85 to 96°]. S has 4 O (3 at 1.49 and 1 at 1.51 Å). O1, O2, O3 and O4 have 1 S at 1.49 to 1.51 Å and 1 Cr at 1.99 to 2.03 Å (S–O–Cr 139 to 152°).", "Formation energy: −1.438 eV per atom, from antiferromagnetic bcc Cr (space group Im-3m), orthorhombic S₈ (space group Fddd) and O₂ molecules.", "Magnetism: antiferromagnetic, with no net moment. Spins are opposed in all of the Cr1–Cr2 pairs at 4.57 Å and in all of the Cr2–Cr2 pairs at 4.87 Å. The spins form alternating (012) layers, 2.5 to 3.6 Å apart. The moments within atomic spheres, whose radii are about 0.4 of each atom's shortest bond and so grow with it, are Cr1 ±2.37, Cr2 ±2.39 μB.", "This is the lowest state found from 19 collinear starts. On the structure relaxed from parallel spins, rougher runs with fewer k-points give the states these energies in meV per Cr, by the share of pairs that are opposed: this order (all of Cr1–Cr2 at 4.57 Å, all of Cr2–Cr2 at 4.87 Å and all of Cr1–Cr1 at 4.91 Å), −6.2; all of Cr1–Cr2 at 4.57 Å, 2/3 of Cr2–Cr2 at 4.87 Å and 2/3 of Cr1–Cr1 at 4.91 Å, −4.3; all of Cr1–Cr2 at 4.57 Å, all of Cr2–Cr2 at 4.87 Å and none of Cr1–Cr1 at 4.91 Å, −3.9; parallel, 0. With the full k-points, and relaxed only where that promised a gain, this state lies 6.2 meV per Cr below parallel spins. Relaxing this order promised next to no gain, so its structure is the one to which the parallel start relaxed. The list leaves out further states, from −2.9 up.", "Band gap (BLYP): 1.83 eV, indirect, from the zone-boundary point k = (0.5, 0, 0.5) to the zone-boundary point k = (0, 0.5, 1). The least direct gap is 1.85 eV, at the zone-boundary point k = (0, 0.5, 1). Here k is in the reciprocal axes of the conventional cell."]}, "run_times": {"this_calculation": ["The learned potential PET-OMat, first guess at the structure, which DFT may not use (34 atoms): 10 s on 4 vCPUs (AMD EPYC).", "BLYP single point, 9 runs (34 atoms): from 6 s (16 k-points, light settings) to 18 s (25 k-points, spin-polarised) on 4 vCPUs (AMD EPYC), summing to 94 s.", "BLYP single point, 14 runs (spin-polarised): from 6 s to 38 s (both of those: 68 atoms, 16 k-points, light settings) on 16 vCPUs, summing to 3.4 min.", "BLYP relaxation (34 atoms, 25 k-points, spin-polarised, 7 steps): 8 s on 16 vCPUs (AMD EPYC).", "BLYP single point with band energies, 2 runs (34 atoms, 98 k-points, spin-polarised): 28 s (bands at 44 k-points) and 55 s (bands at 45 k-points) on 16 vCPUs.", "Together these used 85 vCPU-minutes."]}}